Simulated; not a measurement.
{"formula": "ZnS", "space_group": "P6_3mc", "property": "lattice thermal conductivity", "of": {"temperature_K": 600}, "method": {"name": "the phonons' Boltzmann equation with three-phonon, four-phonon and isotope scattering, and wave-like tunnelling between branches, on forces from r²SCAN", "program": "The DFT code, phono3py 4.13 and FourPhonon 1.3, with our own scripts for the force constants", "known_error": "In our test of r²SCAN near 300 K on 7 crystals with such strongly damped phonons, it was typically a factor of 1.4 from the measured value, and mostly too low."}, "notes": ["The conductivity is a mean over directions, for the perfect lattice as it is at 0 K, whether or not that survives to this temperature.", "The force constants were fitted to the forces in 46 randomly displaced supercells, with Born charges found by perturbation theory with r²SCAN.", "The strongest bonds set the cubic forces' share, which says little of a loosely held atom.", "The carriers' medians are weighted by the heat that each mode carries, and that of the free path needn't be the product of the other two. These medians follow whichever modes still carry the heat, so more scattering can raise them.", "Branches are counted from the lowest at each wavevector.", "The phonons' mesh has 147 wavevectors, and a listed mode's share of the heat is that of all its equivalent wavevectors together. The modes nearest Γ also stand for the longer waves that the mesh misses, so their shares, and those of the lowest frequencies, depend on the mesh. The four-phonon rates are sampled at random, so the lifetime and share of a mode that is scattered mostly that way can be far off.", "Tunnelling between branches is in the conductivity, and is left out of the shares of the heat and of the medians.", "The grains' walls are taken to scatter every phonon.", "An element's sites are numbered in the order in which the structure lists them.", "Wavevectors q are in the reciprocal axes of the conventional cell.", "The remaining notes are on the crystal's structure and ground state.", "The gap in r²SCAN is typically 20 to 30% too narrow, by our tests."], "caution": "Some of these results are doubtful; see the notes after them.", "values": {"conductivity_W_per_m_K": 11, "conductivity_by_axis_W_per_m_K": null, "isotopically_pure_conductivity_W_per_m_K": 11, "conductivity_in_100_nm_grains_W_per_m_K": 5.7, "frequency_below_which_heat_is_carried_in_100_nm_grains_cm-1": {"50%": 75, "90%": 137}, "percent_of_heat_by_the_lowest_three_branches_in_100_nm_grains": 18, "lattice_thermal_diffusivity_mm2_per_s": 5.2, "isochoric_heat_capacity_MJ_per_m3_K": 2.06, "heat_carriers": {"median_free_path_nm": 86, "median_speed_km_per_s": 2.4, "median_lifetime_ps": 42, "percent_of_heat_capacity_that_carries_half_the_heat": 1.2}, "frequency_below_which_heat_is_carried_cm-1": {"50%": 54, "90%": 123}, "percent_of_heat_by_frequency_cm-1": {"0 to 20": 10, "20 to 40": 23, "40 to 60": 20, "60 to 80": 19, "80 to 100": 15, "100 to 120": 3, "120 to 140": 5, "140 to 160": 3, "over 160": 2}, "percent_of_heat_by_branch": {"1": 11, "2": 10, "3": 7, "4": 7, "5": 5, "6": 4, "7 to 96": 56}, "modes_that_carry_the_most_heat": [{"branch": 1, "at": "q = (1/7, 0, 1/3)", "equivalent_wavevectors": 12, "frequency_cm-1": 38, "speed_km_per_s": 2.4, "lifetime_ps": 59, "percent_of_heat": 5.7}, {"branch": 24, "at": "q = (1/7, 0, 1/3)", "equivalent_wavevectors": 12, "frequency_cm-1": 80, "speed_km_per_s": 4.6, "lifetime_ps": 15, "percent_of_heat": 5.7}, {"branch": 2, "at": "q = (1/7, 0, 1/3)", "equivalent_wavevectors": 12, "frequency_cm-1": 39, "speed_km_per_s": 2.2, "lifetime_ps": 61, "percent_of_heat": 5.3}, {"branch": 8, "at": "q = (0, 0, 1/3)", "equivalent_wavevectors": 2, "frequency_cm-1": 27, "speed_km_per_s": 5.9, "lifetime_ps": 110, "percent_of_heat": 3.5}, {"branch": 3, "at": "q = (0, 0, 1/3)", "equivalent_wavevectors": 2, "frequency_cm-1": 12, "speed_km_per_s": 2.7, "lifetime_ps": 440, "percent_of_heat": 3.1}, {"branch": 4, "at": "q = (0, 0, 1/3)", "equivalent_wavevectors": 2, "frequency_cm-1": 12, "speed_km_per_s": 2.7, "lifetime_ps": 440, "percent_of_heat": 3.1}, {"branch": 21, "at": "q = (1/7, 0, 0)", "equivalent_wavevectors": 6, "frequency_cm-1": 79, "speed_km_per_s": 4.8, "lifetime_ps": 13, "percent_of_heat": 2.9}, {"branch": 1, "at": "q = (1/7, 0, 0)", "equivalent_wavevectors": 6, "frequency_cm-1": 37, "speed_km_per_s": 2.2, "lifetime_ps": 62, "percent_of_heat": 2.8}], "heat_capacity_weighted_anharmonic_linewidth_percent_of_frequency": 4.0, "cubic_forces_at_classical_thermal_displacements_percent_of_harmonic": 29, "four_phonon_percent_of_heat_carrying_phonons_scattering": 32, "tunnelling_percent_of_conductivity": 6}, "structure": {"cell": {"a": 3.811, "c": 49.799}, "sites": [["Zn", "2a", 0, 0, 0], ["Zn", "2a", 0, 0, 0.1252], ["Zn", "2a", 0, 0, 0.3126], ["Zn", "2b", "1/3", "2/3", 0.0626], ["Zn", "2b", "1/3", "2/3", 0.2501], ["Zn", "2b", "1/3", "2/3", 0.4375], ["Zn", "2b", "1/3", "2/3", 0.6876], ["Zn", "2b", "1/3", "2/3", 0.875], ["S", "2a", 0, 0, 0.0469], ["S", "2a", 0, 0, 0.172], ["S", "2a", 0, 0, 0.3594], ["S", "2b", "1/3", "2/3", 0.1095], ["S", "2b", "1/3", "2/3", 0.297], ["S", "2b", "1/3", "2/3", 0.4844], ["S", "2b", "1/3", "2/3", 0.7345], ["S", "2b", "1/3", "2/3", 0.9219]], "relaxed_in": "r²SCAN", "starting_structure": "a measured one from the Crystallography Open Database"}, "ground_state": {"method": "r²SCAN", "program": "dft", "energy_above_hull_meV_per_atom": 0, "magnetic_order": "none"}, "notes_on_the_results": {"notes": ["The values by direction aren't settled, since the mesh of phonons is too coarse for them.", "The conductivity would be 59% higher without four-phonon scattering, and unchanged in the relaxation-time approximation.", "Our own correction for the longest sound waves, which phono3py's mesh samples poorly, has taken 15% off the conductivity.", "Tunnelling isn't calculated again for the mean values without four-phonon scattering, with one isotope of each element and in grains, but is held at 0.64 W/(m K).", "By the fitted force constants, the lowest optical mode at Γ is 18 cm⁻¹, moving the atoms mostly perpendicular to c, with 68% of its kinetic energy on Zn (17% on Zn8 and 15% on Zn3) and 32% on S; and the lowest mode of the waves that double the cell, at A, is 9 cm⁻¹, moving the atoms mostly perpendicular to c, with 67% of its kinetic energy on Zn and 33% on S. Under 40 cm⁻¹ the fit can be off by tens of cm⁻¹, and can hide a weak instability.", "At 600 K its phonons are strongly damped. Heat then also shifts their frequencies, which is left out, and can change the value by a third or more.", "In its harmonic spectrum, by frozen waves, a mode at Γ or on the zone's boundary is too soft, beside the calculation's noise, to be sure of its frequency or that it's real."]}, "run_times": {"this_property": ["Drawing of randomly displaced supercells: 3 s on 4 vCPUs (AMD EPYC).", "r²SCAN single point, 50 runs: from 28 s (96 atoms, 9 k-points) to 2.7 min (128 atoms, 9 k-points) on 16 vCPUs, summing to 48 min.", "r²SCAN DFPT permittivity and Born charges with their ground state (32 atoms, 49 k-points, further k-points of its own for the field's response): 2.2 min on 16 vCPUs (AMD EPYC).", "phono3py and FourPhonon, phonon Boltzmann transport with three-phonon scattering and randomly sampled four-phonon processes, after a fit of force constants to given forces (32 atoms, 147 three-phonon q-points): 13 min on 16 vCPUs (AMD EPYC).", "Together these used 17 vCPU-hours."]}}